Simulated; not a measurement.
{"formula": "Ba5Ag2", "space_group": "C2/c", "property": "surface energy and work function", "of": {"face": "(1 1 0)", "termination": "Ba, with Ag at 0.11 Å beneath it as cut"}, "method": {"name": "r²SCAN on a slab", "program": "dft", "known_error": "In our r²SCAN tests on four faces of Fe and Ni, work functions were 0.25 to 1.0 eV too low, and Fe's mean surface energy matched measurement; other magnets' are untested."}, "notes": ["The slab was started in the crystal's magnetic order, and no other was tried at the face.", "The surface stress is rough: in our test on one face of a metal, it went from 0.8 to 1.9 N/m with the mesh and the thickness.", "The cut breaks 9.8 Ba–Ba (4.23 to 4.38 Å) and 8.7 Ba–Ag (3.44 to 3.51 Å) bonds per nm², for the two new faces together.", "The slab is bare and stoichiometric. A learned potential (PET-OMat) chose its cut and starting positions, from which r²SCAN relaxed it. A reconstruction may have been missed, and no other thickness was tried.", "The remaining notes are on the crystal's structure and ground state.", "r²SCAN can give a metal moments that are too large, or that the real one lacks, and can choose the wrong order."], "caution": "The crystal's structure or ground state is in some doubt; see the notes after the results.", "values": {"surface_energy_J_per_m2": 0.43, "work_function_eV": 2.34, "tensile_surface_stress_averaged_over_directions_N_per_m": 0.2, "outer_atoms_move_out_from_slab_middle_A": {"Ba": -0.1}}, "structure": {"cell": {"a": 19.852, "b": 7.871, "c": 8.698, "beta": 97.5}, "sites": [["Ba", "4e", 0, 0.0736, 0.25], ["Ba", "8f", 0.0942, 0.3999, 0.9214], ["Ba", "8f", 0.2151, 0.075, 0.3171], ["Ag", "8f", 0.1094, 0.1981, 0.5802]], "relaxed_in": "r²SCAN", "starting_structure": "a calculated one from the Alexandria database", "slab": {"atoms": 28, "thickness_A": 14.6, "surface_cell": {"a": 8.7, "b": 10.68, "gamma": 97.0}}}, "ground_state": {"method": "r²SCAN", "program": "dft", "energy_above_hull_meV_per_atom": 4, "magnetic_order": "ferromagnetic", "kind_of_order_is_decided_in_this_method": false}, "notes_on_the_results": {"notes": ["Another cut of this face gives 0.42 J/m².", "The remaining notes are on the crystal's structure and ground state.", "The magnetic order is undecided, since the lowest states are too close to rank with confidence."]}, "run_times": {"this_property": ["The learned potential PET-OMat, first guess at the structure, which DFT may not use (14 atoms): 6 s on 4 vCPUs (Intel Xeon).", "The learned potential PET-OMat, screening and relaxations of candidate slabs, 3 runs (at most 96 atoms): from 35 s (1 face) to 3.5 min (14 faces) on 16 vCPUs, summing to 5.0 min.", "r²SCAN relaxation in a fixed cell, 5 runs (spin-polarised, cell with vacuum): from 5.0 min (28 atoms, 25 k-points, 5 steps) to 23 min (56 atoms, 15 k-points, 6 steps) on 16 vCPUs, summing to 60 min.", "r²SCAN single point, 9 runs (spin-polarised): from 1.8 min (14 atoms, 7×7×7 k-mesh) to 18 min (28 atoms, 42 k-points, cell with vacuum) on 16 vCPUs, summing to 56 min.", "Together these used 32 vCPU-hours.", "These runs were for 5 cuts of its faces together."]}}